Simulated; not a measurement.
{"series": "Permittivity and gap: perovskite SrZrO₃ with 1 La for Sr and 1 M for Sr in 8 formula units, in the lowest arrangement found, stress-free", "what_changes": "M", "about": "These values are gathered from the members' own records, and the series may have further members that aren't given here. A pair of members is compared in the methods that have both. The methods disagree on it if two put it in opposite orders, each by more than any stated margin, and it's otherwise too close to tell if one is within that margin. Signs are counted likewise. A percentage is null where the mean size is within the margin. Agreement between methods doesn't show that they're right.", "quantities": [{"quantity": "1000 over the mean static permittivity", "methods_and_checks": ["DFT in VASP at 0 K, in small ordered cells, from structures that the learned potential PET-MAD proposed. Each functional has its own relaxations. A ferroelectric cell's permittivity is that of one frozen domain. So a dopant or strain that makes it more polar can lower it here, and yet raise it at room temperature, by bringing the Curie point nearer. No such permittivity has a check against measurements. Of the checks against measurements that bear on such cells, r²SCAN+rVV10 passed 2 and missed 1, as the members' records say. It missed the check of changes with doping and alloying. A doped cell is one arrangement in one shape of cell, either of which can decide the sign of a change."], "members": [{"member": "K", "note": "By formal charges, its ions' shifts give a polarisation in µC/cm² of 4.4 in r²SCAN+rVV10, 5.1 in PBEsol and 5.1 in the LDA. Its own record lists a doubt.", "r²SCAN+rVV10": 29.8, "PBEsol": 27.6, "LDA": 30.9}, {"member": "Li", "note": "By formal charges, its ions' shifts give a polarisation in µC/cm² of 12.3 in r²SCAN+rVV10, 13.2 in PBEsol and 13.4 in the LDA. Its own record lists a doubt.", "r²SCAN+rVV10": 30.5, "PBEsol": 27.8, "LDA": 32.1}, {"member": "Na", "note": "By formal charges, its ions' shifts give a polarisation in µC/cm² of 5.7 in r²SCAN+rVV10, 6.5 in PBEsol and 6.8 in the LDA. Its own record lists a doubt.", "r²SCAN+rVV10": 29.0, "PBEsol": 27.1, "LDA": 30.1}], "agreement": {"margin": 0.4, "all methods": {"on_each_member's_sign": {"agree": 3, "disagree": 0}, "on_each_pair's_order": {"agree": 2, "disagree": 0, "too_close_to_tell": 1}}, "PBEsol against r²SCAN+rVV10": {"on_each_member's_sign": {"agree": 3, "disagree": 0}, "on_each_pair's_order": {"agree": 2, "disagree": 0, "too_close_to_tell": 1}, "mean_difference": -2.27, "mean_absolute_difference_as_percent_of_the_mean_size": 7.6, "mean_absolute_difference_in_changes_between_members_as_percent_of_their_mean_size": 53.3}, "LDA against r²SCAN+rVV10": {"on_each_member's_sign": {"agree": 3, "disagree": 0}, "on_each_pair's_order": {"agree": 3, "disagree": 0}, "mean_difference": 1.27, "mean_absolute_difference_as_percent_of_the_mean_size": 4.3, "mean_absolute_difference_in_changes_between_members_as_percent_of_their_mean_size": 33.3}}}, {"quantity": "the permittivity between fields of ±1 MV/cm along the most polarisable axis", "methods_and_checks": ["DFT in VASP at 0 K, in small ordered cells, from structures that the learned potential PET-MAD proposed. Each functional has its own relaxations. For such cells it has no check against measurements. A doped cell is one arrangement in one shape of cell, either of which can decide the sign of a change."], "members": [{"member": "K", "note": "Its own record lists a doubt.", "r²SCAN+rVV10": 35.1, "PBEsol": 38.2, "LDA": 33.9}, {"member": "Li", "note": "Its own record lists a doubt.", "r²SCAN+rVV10": 36.9, "PBEsol": 42.0, "LDA": 35.1}, {"member": "Na", "note": "Its own record lists a doubt.", "r²SCAN+rVV10": 33.8, "PBEsol": 37.2, "LDA": 33.0}], "agreement": {"margin": 1.1, "all methods": {"on_each_member's_sign": {"agree": 3, "disagree": 0}, "on_each_pair's_order": {"agree": 2, "disagree": 0, "too_close_to_tell": 1}}, "PBEsol against r²SCAN+rVV10": {"on_each_member's_sign": {"agree": 3, "disagree": 0}, "on_each_pair's_order": {"agree": 2, "disagree": 0, "too_close_to_tell": 1}, "mean_difference": 3.87, "mean_absolute_difference_as_percent_of_the_mean_size": 11.0, "mean_absolute_difference_in_changes_between_members_as_percent_of_their_mean_size": 64.5}, "LDA against r²SCAN+rVV10": {"on_each_member's_sign": {"agree": 3, "disagree": 0}, "on_each_pair's_order": {"agree": 2, "disagree": 0, "too_close_to_tell": 1}, "mean_difference": -1.27, "mean_absolute_difference_as_percent_of_the_mean_size": 3.6, "mean_absolute_difference_in_changes_between_members_as_percent_of_their_mean_size": 32.3}}}, {"quantity": "the gap, in eV", "methods_and_checks": ["DFT in VASP at 0 K, in small ordered cells, from structures that the learned potential PET-MAD proposed. Each functional has its own relaxations, but for the hybrids and any G₀W₀, which are on the r²SCAN+rVV10 structures. Of the checks against measurements that bear on such cells, HSE06 passed 1 and missed none, as the members' records say. A doped cell is one arrangement in one shape of cell, either of which can decide the sign of a change."], "members": [{"member": "K", "note": "Its own record lists a doubt.", "r²SCAN+rVV10": 4.31, "PBEsol": 3.77, "LDA": 3.8, "HSE06": 5.38, "dielectric-dependent hybrid": 5.79}, {"member": "Li", "note": "Its own record lists a doubt.", "r²SCAN+rVV10": 4.38, "PBEsol": 3.85, "LDA": 3.89, "HSE06": 5.46, "dielectric-dependent hybrid": 5.87}, {"member": "Na", "note": "Its own record lists a doubt.", "r²SCAN+rVV10": 4.37, "PBEsol": 3.84, "LDA": 3.88, "HSE06": 5.45, "dielectric-dependent hybrid": 5.86}], "agreement": {"margin": 0.02, "all methods": {"on_each_member's_sign": {"agree": 3, "disagree": 0}, "on_each_pair's_order": {"agree": 2, "disagree": 0, "too_close_to_tell": 1}}, "PBEsol against r²SCAN+rVV10": {"on_each_member's_sign": {"agree": 3, "disagree": 0}, "on_each_pair's_order": {"agree": 2, "disagree": 0, "too_close_to_tell": 1}, "mean_difference": -0.533, "mean_absolute_difference_as_percent_of_the_mean_size": 12.3, "mean_absolute_difference_in_changes_between_members_as_percent_of_their_mean_size": 14.3}, "LDA against r²SCAN+rVV10": {"on_each_member's_sign": {"agree": 3, "disagree": 0}, "on_each_pair's_order": {"agree": 2, "disagree": 0, "too_close_to_tell": 1}, "mean_difference": -0.497, "mean_absolute_difference_as_percent_of_the_mean_size": 11.4, "mean_absolute_difference_in_changes_between_members_as_percent_of_their_mean_size": 28.6}, "HSE06 against r²SCAN+rVV10": {"on_each_member's_sign": {"agree": 3, "disagree": 0}, "on_each_pair's_order": {"agree": 2, "disagree": 0, "too_close_to_tell": 1}, "mean_difference": 1.08, "mean_absolute_difference_as_percent_of_the_mean_size": 24.7, "mean_absolute_difference_in_changes_between_members_as_percent_of_their_mean_size": 14.3}, "dielectric-dependent hybrid against r²SCAN+rVV10": {"on_each_member's_sign": {"agree": 3, "disagree": 0}, "on_each_pair's_order": {"agree": 2, "disagree": 0, "too_close_to_tell": 1}, "mean_difference": 1.49, "mean_absolute_difference_as_percent_of_the_mean_size": 34.2, "mean_absolute_difference_in_changes_between_members_as_percent_of_their_mean_size": 14.3}}}]}